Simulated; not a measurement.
{"formula": "Li2CaHfF8", "space_group": "I-4", "property": "second-order optical susceptibility", "method": {"name": "r²SCAN perturbation theory to third order, for the electrons at low frequency with the ions held", "program": "The DFT code, with our own scripts for the figures over directions", "known_error": "In our tests on 17 crystals with gaps over 1.5 eV in r²SCAN, a main entry was typically 15% from the one measured with infrared light and at worst 3 times it, in NaNO₂, and small entries were far rougher."}, "notes": ["The response has local fields but no excitons, and keeps r²SCAN's own gap, which is about 7.8 eV on its k-mesh, though a mesh can miss the band edges.", "d is half of χ⁽²⁾, in Voigt's notation with x, y and z along a, b and c. Symmetry, and Kleinman's at low frequency, gives the entries that aren't listed, and all change sign in the inverted crystal.", "A powder's d is Kurtz and Perry's root mean square over orientations, which ignores phase matching. The largest d is a size, without its sign.", "Miller's ratio is the powder's d over the cube of the mean linear susceptibility.", "The values leave out spin–orbit coupling.", "The remaining notes are on the crystal's structure and ground state.", "The gap of a halide in r²SCAN is typically 25 to 35% too narrow, by our tests."], "values": {"powder_d_pm_per_V": 0.15, "largest_d_with_pump_and_harmonic_polarised_alike_pm_per_V": 0.2, "light_polarised_for_that_d": "at θ = 55° from z and φ = 10° from x", "d_pm_per_V": {"d31": -0.16, "d14": -0.06}, "refractive_indices_for_light_polarised": {"across c": 1.489, "along c": 1.51}, "miller_ratio_pm_per_V": 0.077}, "structure": {"cell": {"a": 5.089, "c": 10.495}, "sites": [["Li", "2a", 0, 0, 0], ["Li", "2c", 0, 0.5, 0.25], ["Ca", "2b", 0, 0, 0.5], ["Hf", "2d", 0, 0.5, 0.75], ["F", "8g", 0.1468, 0.2874, 0.9112], ["F", "8g", 0.1843, 0.7856, 0.3203]], "relaxed_in": "r²SCAN", "starting_structure": "a measured one from the Crystallography Open Database"}, "ground_state": {"method": "r²SCAN", "program": "dft", "energy_above_hull_meV_per_atom": 0, "magnetic_order": "none"}, "run_times": {"this_property": ["r²SCAN DFPT Raman tensors and χ⁽²⁾ with their ground state (12 atoms, 3×3×3 k-mesh, 4×4×4 k-mesh for the density and further k-points of its own for the field's response): 15 s on 16 vCPUs (AMD EPYC)."]}}